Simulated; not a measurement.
{"film": "amorphous In–Ga–Zn oxide (In:Ga:Zn = 2:1:3)", "defect": "an oxygen vacancy", "method": "Plane-wave PAW DFT in VASP 6.6.1, with the potentials In_d, Ga_d_GW, Zn, O and H, at 450 eV, in a periodic amorphous cell of about 72 metal atoms, made self-consistent at the one k-point (¼, ¼, ¼). Each run begins with a rough one in PBEsol, which in a charged cell gives a BRMIX warning, as it starts from neutral atoms. Every run is a single point at a structure that r²SCAN relaxed in our DFT code, in a cell that a learned potential had quenched. A defect's structure is a minimum from a search about one site. It needn't be the lowest there, nor its charge the stable one. The cell has one defect for about 100 O, and a uniform background cancels any charge. Its O are matched to the perfect film's by the least movement, which also names any vacant site, and a distance from the defect is from the nearest of that site and its H. r²SCAN and LAK are meta-GGAs, and HSE06 is a screened hybrid. A shift is a core electron's binding energy, as XPS sees it, less its element's mean in the perfect cell. An initial-state shift has no hole, and is that of the depth of r²SCAN's 1s level, for the metals too. A shift with the hole comes from the cost in total energy of taking an electron from one atom's O 1s, In 3d, Ga 2p or Zn 2p shell and out of the cell, while the valence electrons relax, without spin, and the atoms and the other core electrons are held. That cost less the 1s level's depth is set against its mean over eight O, or two atoms of that metal, drawn at random from the perfect cell, and the difference is added to the initial-state shift. A defect's cell is aligned with the perfect one on the levels of the half of the atoms that lie furthest from the defect. The atoms described are any hydroxyl's O, the nearest metal to any H on metal and, where electrons are trapped, the nearby metal or pair of metals whose spheres gain most s electrons in r²SCAN. Beside an H, those must also match the metals that hold the electrons in our DFT code. If that leaves no O or no metal, the most changed one is added, which is that within 4 Å whose 1s level the defect moves most, up or down. In, Ga and Zn count as bonded to O within 2.65, 2.35 and 2.5 Å, and to H within 2.45, 2.2 and 2.25, and H to O within 1.3.", "film's_making": "The film is modelled by 7 cubic, periodic and stoichiometric cells of 162 atoms, with no surface and no hydrogen of their own. A learned potential cooled each from a melt, at 10 K/ps from 1,900 to 700 K, at no pressure. 3 more of this film's cells were dropped for beginning to crystallise. r²SCAN relaxed the cells to zero pressure, though a cube keeps a shear stress of about 1 GPa, and aged them: it put a vacancy (neutral, and +2) or a proton at each O, or a hydride beside each metal atom, relaxed, undid that and relaxed again, and kept any form that was over 0.04 eV lower with no O–O or metal–metal bond. A wider search can still find lower ones. A sputtered or ALD film isn't made so, and its structure may differ.", "known_errors": "An initial-state shift can have the wrong sign beside a defect: in our first 450 or so defects, r²SCAN's hole added 0.4 to 1.0 eV at a hydroxyl, and took 0.3 to 1.0 eV from a metal with trapped electrons, 0.2 ± 0.1 from a hydride's metal and 0.1 ± 0.2 from an O beside a vacancy. Beside a charged defect that was alone, with no free carriers, the shifts would be roughly 0.2 eV higher for each positive charge and lower for each negative one, which can be 100% of them, and that isn't added. The few drawn atoms leave the zero of the shifts with a hole unsure by about 0.04 eV, or 8% of a shift of 0.5 eV. In five defects' cells, a cutoff of 600 eV or four k-points moved r²SCAN's shifts by at most 0.01 eV, or 2% of their mean size. Between gases, such shifts were within about 5% of those of PySCF with all electrons, though each metal had only two or three gases. No larger cell was tried, and no second code has repeated a film.", "lab_check": "Against hydroxyls' measured O 1s shifts in eight crystalline hydroxides and oxyhydroxides, r²SCAN's were 14% (0.16 eV) off on average, mostly too small, which passes our bar of 25%. LAK's and HSE06's were 12% off. In amorphous InGaZnO₄, ZnGa₂O₄ and ZnAl₂O₄, seven separations of O 1s from a metal's line, less the same in that metal's own oxide, were 92% (0.23 eV) off in r²SCAN, which misses that bar, though the sources themselves scatter by 0.1 to 0.3 eV. The shifts of metal–metal bonds in GaSe and InSe had the right sign and were 33% too small, but are too few for a test. No shift at a vacancy or a hydride was checked.", "series": "XPS shifts: oxygen vacancies in amorphous In–Ga–Zn oxide (In:Ga:Zn = 2:1:3)", "cell": {"name": "cell 5, site 73", "atoms_with_no_defect": "In24 Ga12 Zn36 O90", "side_Å": 12.71, "film's_density_g/cm³": 6.06}, "charge": "+2", "metals_about_the_vacant_site_in_the_perfect_film": "In3Zn", "atoms_within_4_Å_of_the_defect_or_described_below,_by_their_numbers_in_this_cell,_xyz_in_Å": "the vacant site: 0.00 0.00 0.00; In 21: 0.81 -1.92 -0.93; In 8: 1.85 0.95 0.95; In 13: -0.35 1.11 -2.15; O 109: 1.45 1.66 -1.08; O 91: 0.16 -2.49 0.99; O 85: 2.70 -0.49 -0.27; O 116: 0.70 -0.65 -2.60; Zn 70: -2.20 -0.45 1.72; O 89: 0.41 2.41 1.50; O 100: -1.37 2.47 -0.59; O 74: -0.81 -0.42 2.99; O 99: -2.61 -1.78 0.38; O 81: -2.40 0.31 -2.13; Zn 61: 0.69 -1.71 2.76; O 127: 1.83 0.05 2.81; O 148: -1.02 -2.77 -1.61; O 72: -2.83 1.36 1.26; Ga 30: -1.47 2.68 1.47; Zn 55: -2.67 -1.58 -1.58; Zn 59: 0.68 3.38 -0.58; Ga 25: -1.57 -3.22 1.02; Zn 58: 3.33 1.04 -1.49; In 6: 0.27 1.41 3.63; In 17: -3.53 1.59 -0.79", "atoms": [{"line": "O 1s of atom 100", "is": "the most changed O within 4 Å", "neighbours_(and_how_many_O_each_metal_has)": "Zn at 1.92 Å (4 O), Ga at 2.07 Å (5 O), Zn at 2.24 Å (5 O), In at 2.30 Å (5 O), In at 2.34 Å (5 O)", "from_the_defect_Å": 2.88, "in_the_perfect_film": "Zn at 1.89 Å (4 O), Ga at 2.10 Å (5 O), In at 2.19 Å (5 O), In at 2.37 Å (6 O), Zn at 2.50 Å (5 O)", "moved_from_there_Å": 0.2, "initial-state_shift_in_r²SCAN_eV": 0.5, "of_which_the_change_from_the_perfect_film_eV": 0.37, "shift_with_the_hole_eV": {"r²SCAN": 0.19, "LAK": 0.19, "HSE06": 0.23}}, {"line": "Zn 2p of atom 59", "is": "the most changed metal within 4 Å", "neighbours": "O at 1.91, 1.95, 2.12, 2.24 and 2.31 Å; nearest metal Zn at 2.67 Å", "from_the_defect_Å": 3.49, "in_the_perfect_film": "O at 1.92, 1.97, 1.97, 2.03 and 2.50 Å; nearest metal Zn at 2.77 Å", "moved_from_there_Å": 0.37, "initial-state_shift_in_r²SCAN_eV": 0.24, "of_which_the_change_from_the_perfect_film_eV": 0.48, "shift_with_the_hole_eV": {"r²SCAN": 0.23, "LAK": 0.27, "HSE06": 0.24}}], "other_atoms_within_4_Å": {"columns": "the atom (and its neighbours), its distance from the defect in Å, its initial-state shift in r²SCAN, and the change in that from the perfect film, in eV", "rows": ["In 21 (5 O) 2.28 0.24 0.35", "In 8 (5 O) 2.29 0.21 0.05", "In 13 (5 O, was 6 O) 2.44 0.62 0.41", "O 109 (In2Zn2) 2.45 0.20 0.20", "O 91 (InGaZn) 2.69 0.25 0.29", "O 85 (In2GaZn, was InGaZn) 2.76 0.31 0.24", "O 116 (In2Zn, was In2Zn2) 2.77 -0.14 0.30", "Zn 70 (4 O) 2.83 0.25 0.27", "O 89 (In2GaZn, was InGaZn) 2.87 0.07 0.02", "O 74 (InZn3) 3.12 -0.04 0.12", "O 99 (GaZn3) 3.18 0.23 -0.13", "O 81 (In2Zn2) 3.22 0.50 0.31", "Zn 61 (4 O) 3.32 -0.28 -0.13", "O 127 (In2Zn2) 3.35 -0.05 -0.11", "O 148 (InZn3) 3.36 0.03 0.10", "O 72 (In2GaZn) 3.39 0.31 -0.03", "Ga 30 (5 O) 3.39 0.05 -0.13", "Zn 55 (4 O) 3.48 0.17 0.02", "Ga 25 (4 O) 3.72 0.09 0.09", "Zn 58 (4 O) 3.79 0.62 0.36", "In 6 (6 O, was 5 O) 3.90 -0.15 -0.12", "In 17 (5 O) 3.95 0.39 0.14"]}, "initial-state_shifts_in_r²SCAN_of_the_cell's_89_O": {"mean_change_from_the_perfect_film_of_the_12_within_4_Å_eV": 0.14, "greatest_eV": {"here": 0.8, "at_the_same_sites_in_the_perfect_film": 0.69}, "number_over_+0.8_eV": {"here": 1, "at_the_same_sites_in_the_perfect_film": 0}}, "rough_addition_to_the_shifts_beside_the_defect_if_it_were_alone,_with_no_background_or_free_carriers,_as_a_point_charge_in_the_film's_calculated_static_permittivity_eV": 0.37, "mean_seconds_for_one_hole_on_16_vCPUs,_with_the_last_two_starting_from_r²SCAN's_orbitals": {"the start in PBEsol": 220, "r²SCAN": 380, "LAK": 474, "HSE06": 2340}, "run_times": ["r²SCAN ground state, with core levels and field gradients, in VASP, 2 runs (161 to 162 atoms): 510 to 600 s each on 16 vCPUs (AMD EPYC).", "single points with a core hole in r²SCAN, then LAK, then HSE06, in VASP, 2 runs (161 atoms): 3,366 to 3,466 s each on 16 vCPUs (AMD EPYC).", "LAK ground state, with core levels and field gradients, in VASP (161 atoms): 463 s on 16 vCPUs (Intel Xeon).", "HSE06 ground state, with core levels and field gradients, in VASP (161 atoms): 2,818 s on 16 vCPUs (Intel Xeon)."]}